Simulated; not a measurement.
{"formula": "Bi2Fe2Ga2O9", "space_group": "Pbam", "property": "electronic permittivity and Born charges", "method": {"name": "HSE06 perturbation theory, with the ions held, on the structure from r²SCAN+U (U = 2.5 eV on Fe), in its magnetic order", "program": "dft", "known_error": "In our tests of HSE06 on 15 magnetic insulators, beside four in which it gave no value or didn't finish, the electronic permittivity was typically 6% from the measured one, and no crystal's mean error was much over 10%, except in two compounds of Eu, whose values were 20 and 51% too high."}, "notes": ["The indices and the reflectance, at normal incidence, hold well below the gap and above the vibrations, and the polarisability is by Clausius and Mossotti's relation. A single permittivity is a mean over directions, and the single index and the reflectance follow from the mean electronic permittivity. The principal indices are listed lowest first, and the birefringence is their spread.", "Tensors have x along a and y in the plane of a and b, and a Born tensor is that of the atom at its site's listed position, with a row for each direction of the field. An element's sites are numbered in the structure's order.", "The values leave out spin–orbit coupling.", "The remaining notes are on the crystal's structure and ground state.", "In our tests on oxides, the gap in r²SCAN with a U missed measured ones by 0.5 eV on average, and was about as often too wide as too narrow.", "r²SCAN+U can choose the wrong magnetic order, or give one to a crystal that really has none."], "caution": "Some of these results are doubtful; see the notes after them.", "values": {"electronic_permittivity": 4.49, "refractive_index": 2.12, "principal_refractive_indices": [2.107, 2.112, 2.14], "birefringence": 0.033, "reflectance_below_the_gap": 0.129, "electronic_polarisability_Å3_per_formula_unit": 25.9, "electronic_permittivity_tensor": [[4.44, 0, 0], [0, 4.58, 0], [0, 0, 4.46]], "born_charges_e": [{"site": "Bi", "mean": 4.01, "tensor": [[4.08, 1.23, 0], [1.33, 4.67, 0], [0, 0, 3.29]]}, {"site": "Fe", "mean": 3.62, "tensor": [[3.21, -0.43, 0], [-0.19, 3.28, 0], [0, 0, 4.38]]}, {"site": "Ga", "mean": 3.21, "tensor": [[3.15, 0.05, 0], [-0.16, 3.24, 0], [0, 0, 3.23]]}, {"site": "O1", "mean": -2.24, "tensor": [[-2.39, -0.93, 0], [-0.75, -2.52, 0], [0, 0, -1.81]]}, {"site": "O2", "mean": -2.71, "tensor": [[-2.03, -0.39, 0], [0.3, -3.89, 0], [0, 0, -2.21]]}, {"site": "O3", "mean": -2.35, "tensor": [[-2.6, -0.6, 0], [-0.7, -1.67, 0], [0, 0, -2.78]]}, {"site": "O4", "mean": -2.33, "tensor": [[-2.31, 0.27, 0.42], [0.46, -2.19, 0.38], [0.68, 0.41, -2.5]]}]}, "structure": {"cell": {"a": 8.045, "b": 8.4, "c": 5.966}, "sites": [["Bi", "4g", 0.1801, 0.3235, 0], ["Fe", "4e", 0, 0, 0.2591], ["Ga", "4h", 0.1469, 0.6617, 0.5], ["O", "2d", 0, 0.5, 0.5], ["O", "4g", 0.1522, 0.0654, 0], ["O", "4h", 0.1357, 0.0938, 0.5], ["O", "8i", 0.1281, 0.7891, 0.2441]], "relaxed_in": "r²SCAN+U (U = 2.5 eV on Fe)", "starting_structure": "a calculated one from the Open Quantum Materials Database"}, "ground_state": {"method": "r²SCAN+U", "program": "dft", "energy_above_hull_meV_per_atom": 8, "magnetic_order": "antiferromagnetic"}, "notes_on_the_results": {"notes": ["The structure's stability wasn't tested in HSE06. In r²SCAN+U a vibration at Γ is imaginary, at 33i cm⁻¹.", "The remaining notes are on the crystal's structure and ground state.", "In rougher runs, whose k-points may differ, another magnetic order lies only 2.8 meV per Fe above the one that is given, and has a gap in r²SCAN+U that is about 0.4 eV wider."]}, "run_times": {"this_property": ["HSE06 single point (30 atoms, 3×3×3 k-mesh, spin-polarised): 79 s on 16 vCPUs (AMD EPYC).", "HSE06 DFPT permittivity and Born charges with their ground state (30 atoms, 3×3×3 k-mesh, further k-points of its own for the field's response, spin-polarised): 15 min on 32 vCPUs (AMD EPYC).", "Together these used 8.2 vCPU-hours."]}}